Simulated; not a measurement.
{"formula": "Sc2Zn17", "space_group": "R-3m", "property": "orbital make-up of the electronic states", "method": {"name": "r²SCAN, with Löwdin's projections of the states", "program": "our DFT code", "known_error": "In our tests on 61 crystals, our DFT code and VASP agreed within 0.05 eV on a centre and 1 point on a share nine times in ten, but another choice of orbitals often changes a share by 10 to 60% of itself, and typically moves a centre by 0.1 eV, or by 0.3 for an early metal's d and 0.7 for a metal's p."}, "notes": ["Our DFT code projects the states on free atoms' orbitals, made orthogonal by Löwdin's method, and our own script averages over energy, so counts and shares are approximate.", "A shell's centre is the mean energy of the middle 80% of its filled states, over all its element's atoms, and its marks are the means around their 10% and 90% points. Its count includes its share of the bonds, so a formally empty shell has one too.", "In our tests against measurement (in arXiv:1505.05245 and arXiv:2007.11150), r²SCAN put the d states of Zn and Cd 1.6 to 3.2 eV too high.", "Energies are from the Fermi level, and states are counted down to −17 eV. A shell may have gaps between its marks, so its centre is a mean and needn't be a level. Weight in a distant band can pull a mark far out, and the centre too.", "Densities of states are of both spins, and are converged to about 5%, except beside narrow peaks and in dips. Those at the Fermi level are averaged over about 0.1 eV, so beside a steep edge they take in its tail.", "The d shell of Sc is wide enough to take in part of the neighbours' states, so its weight in the filled states and at the Fermi level can be too high."], "caution": "Some of these results are doubtful; see the notes after them.", "structure": {"cell": {"a": 8.725, "c": 12.877}, "sites": [["Sc", "6c", 0, 0, 0.332], ["Zn", "6c", 0, 0, 0.1007], ["Zn", "9d", 0.5, 0, 0.5], ["Zn", "18f", 0.302, 0, 0], ["Zn", "18h", 0.1615, 0.8385, 0.4855]], "relaxed_in": "r²SCAN", "starting_structure": "a calculated one from the Alexandria database"}, "values": {"filled_shells": {"Sc 3d": {"electrons_per_atom": 2.4, "centre_eV": -1.59, "lower_mark_eV": -5.6, "upper_mark_eV": -0.3}, "Zn 3d": {"electrons_per_atom": 10.0, "centre_eV": -7.88, "lower_mark_eV": -8.7, "upper_mark_eV": -7.3}}, "states_at_the_fermi_level_per_eV_per_atom": 0.23, "mean_states_per_eV_per_atom_in_ranges_from_the_fermi_level": {"−1.5 to 0 eV": 0.32, "−0.3 to 0 eV": 0.26, "0 to 0.3 eV": 0.21, "0 to 1.5 eV": 0.26}, "shares_at_the_fermi_level_percent": {"Sc 3d": 37, "Zn 3d": 2, "the rest": 61}, "states_at_the_fermi_level_per_eV_per_atom_of_its_element": {"Sc 3d": 0.82, "Zn 3d": 0.006}}, "ground_state": {"method": "r²SCAN", "program": "our DFT code", "energy_above_hull_meV_per_atom": 0, "magnetic_order": "none"}, "notes_on_the_results": {"notes": ["Within 1.5 eV of the Fermi level the density of states, per eV and atom and averaged over about 0.1 eV, is highest (0.51) at +1.45 eV. Within 1.5 eV of the Fermi level it is lowest (0.19) at +0.20 eV.", "The rest of the states lies in shells that aren't named, such as most elements' outer s, or in no orbital, as between the atoms. At the Fermi level it is so large that the named shells are a poor description. Most metals' empty p shells aren't projected on, so their neighbours' counts and shares take in part of that weight."]}, "run_times": {"this_property": ["Our DFT code, r²SCAN single point with density of states (19 atoms, 6×6×6 k-mesh, 10×10×10 k-mesh for the density of states): 37 s on 16 vCPUs (AMD EPYC)."]}}